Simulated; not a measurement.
{"formula": "Lu2Ir3Si5", "space_group": "Ibam", "property": "Mössbauer parameters", "of": {"nucleus": "193Ir"}, "method": {"name": "r²SCAN", "program": "dft", "known_error": "These runs use's own PAW data, which differ from the ground state's."}, "notes": ["Spin–orbit coupling is left out, which can move the gradients at and beside Lu and Ir. In our tests it moved some heavy elements' by next to nothing, and Bi's in Bi₂Se₃ by over half.", "Where the asymmetry is near 1, the signs and Vzz's axis say little."], "structure": {"cell": {"a": 9.955, "b": 11.268, "c": 5.75}, "sites": [["Lu", "8j", 0.2272, 0.3687, 0], ["Ir", "4a", 0, 0, 0.25], ["Ir", "8j", 0.1163, 0.6397, 0], ["Si", "4b", 0.5, 0, 0.25], ["Si", "8g", 0, 0.2264, 0.25], ["Si", "8j", 0.1556, 0.1054, 0]], "relaxed_in": "r²SCAN", "starting_structure": "a calculated one from the Materials Project"}, "values": {"sites": {"Ir1": {"isomer_shift_mm_per_s": -0.08, "quadrupole_splitting_mm_per_s": -2.56, "Vzz_1e21_V_per_m2": -14.9, "asymmetry": 0.84, "Vzz_axis": "along a"}, "Ir2": {"isomer_shift_mm_per_s": 1.04, "quadrupole_splitting_mm_per_s": -1.44, "Vzz_1e21_V_per_m2": -9.23, "asymmetry": 0.26, "Vzz_axis": "at 53° to its shortest bond (to Si)"}}, "mean_isomer_shift_mm_per_s": 0.67}, "ground_state": {"method": "r²SCAN", "program": "dft", "energy_above_hull_meV_per_atom": 0, "magnetic_order": "none"}, "notes_on_the_results": {"notes": ["The parameters are for atoms at rest. Velocities are for the γ ray of 73 keV. The splitting has the sign of eQVzz, for the ground level's tabulated quadrupole moment Q of +751 mb (Stone, IAEA, INDC(NDS)-0833, 2021). A site's number counts its element's sites in the structure's order.", "By Löwdin's projections in the DFT code, Ir1's d orbitals hold 8.08 electrons, and dxy + dx²−y² − (dxz + dyz)/2 − dz² is −0.13, with z along the axis of Vzz; Ir2's d orbitals hold 8.13 electrons, and dxy + dx²−y² − (dxz + dyz)/2 − dz² is +0.06, with z along the axis of Vzz. These counts move charge from anions to cations, so they compare only between sites with like neighbours, and to about 0.03 electron. A positive imbalance makes Vzz more positive, but uneven p orbitals, which aren't counted, often outweigh it.", "The isomer shift is against Ir metal, from the density at the nucleus by a straight line that is fitted to the measured shifts of 7 sites. So few sites make the known error itself unsure, and five of them are complex ions, which we calculated in salts of our own choice."]}, "run_times": {"this_property": ["r²SCAN single point with electric field gradients (20 atoms, 576 k-points): 2.3 min on 4 vCPUs (Intel Xeon).", "r²SCAN single point with electric field gradients on a coarser k-mesh as a check (20 atoms, 288 k-points): 58 s on 4 vCPUs (Intel Xeon).", "r²SCAN single point (20 atoms, 288 k-points): 23 s on 16 vCPUs (AMD EPYC).", "Together these used 19 vCPU-minutes."]}}